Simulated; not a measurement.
{"formula": "C2H10MgN8O4", "space_group": "P2_1/c", "property": "electric field gradients and quadrupole couplings", "method": {"name": "r²SCAN+rVV10", "program": "dft", "known_error": "In our tests on 74 crystals, 83 quadrupole couplings of various elements lay typically 10% from the measured ones, and within 25% four times in five, though small ones can be far off."}, "notes": ["The gradients are for atoms at rest. Vzz is the tensor's principal value of largest size. A coupling is the size of eQVzz/h, for the isotope's tabulated quadrupole moment Q (Stone, IAEA, INDC(NDS)-0833, 2021). A site's number counts its element's sites in the structure's order.", "Our tests had no ²H, and no ¹⁴N in a molecule. Where water or a CH₃, NH₃ or NH₄ group turns, a measured coupling is an average, and can be far smaller.", "The remaining notes are on the crystal's structure and ground state.", "In a crystal of molecules, the gap in r²SCAN+rVV10 was typically 35 to 45% narrower than by G₀W₀ in our tests."], "caution": "Some of these results are doubtful; see the notes after them.", "structure": {"cell": {"a": 5.677, "b": 11.589, "c": 6.739, "beta": 96.77}, "sites": [["Mg", "2a", 0, 0, 0], ["C", "4e", 0.0774, 0.2214, 0.4842], ["O", "4e", 0.2259, 0.5447, 0.7494], ["O", "4e", 0.2303, 0.5486, 0.3023], ["N", "4e", 0.1632, 0.1728, 0.0186], ["N", "4e", 0.2452, 0.1421, 0.5297], ["N", "4e", 0.392, 0.1879, 0.0882], ["N", "4e", 0.4405, 0.2025, 0.5947], ["H", "4e", 0.1028, 0.7015, 0.0746], ["H", "4e", 0.2401, 0.013, 0.3565], ["H", "4e", 0.2519, 0.0117, 0.705], ["H", "4e", 0.3299, 0.6098, 0.796], ["H", "4e", 0.3841, 0.5881, 0.3403]], "relaxed_in": "r²SCAN+rVV10", "starting_structure": "a measured one from the Crystallography Open Database"}, "values": {"sites": {"Mg": {"Vzz_1e21_V_per_m2": -0.59, "asymmetry": 0.7, "isotope": "25Mg", "quadrupole_coupling_size_MHz": 2.82, "highest_NQR_line_MHz": 0.785}, "C": {"Vzz_1e21_V_per_m2": -2.24, "asymmetry": 0.78}, "O1": {"Vzz_1e21_V_per_m2": -14.2, "asymmetry": 0.71, "isotope": "17O", "quadrupole_coupling_size_MHz": 8.78, "highest_NQR_line_MHz": 2.44}, "O2": {"Vzz_1e21_V_per_m2": -13.2, "asymmetry": 0.81, "isotope": "17O", "quadrupole_coupling_size_MHz": 8.15, "highest_NQR_line_MHz": 2.22}, "N1": {"Vzz_1e21_V_per_m2": -7.54, "asymmetry": 0.6, "Vzz_axis": "at 39° to its shortest bond (to C)", "isotope": "14N", "quadrupole_coupling_size_MHz": 3.73, "highest_NQR_line_MHz": 3.35}, "N2": {"Vzz_1e21_V_per_m2": -7.36, "asymmetry": 0.63, "Vzz_axis": "at 39° to its shortest bond (to C)", "isotope": "14N", "quadrupole_coupling_size_MHz": 3.64, "highest_NQR_line_MHz": 3.3}, "N3": {"Vzz_1e21_V_per_m2": -8.18, "asymmetry": 0.62, "Vzz_axis": "at 53° to its shortest bond (to N)", "isotope": "14N", "quadrupole_coupling_size_MHz": 4.04, "highest_NQR_line_MHz": 3.66}, "N4": {"Vzz_1e21_V_per_m2": -8.05, "asymmetry": 0.61, "Vzz_axis": "at 53° to its shortest bond (to N)", "isotope": "14N", "quadrupole_coupling_size_MHz": 3.98, "highest_NQR_line_MHz": 3.59}, "H1": {"Vzz_1e21_V_per_m2": 2.88, "asymmetry": 0.07, "isotope": "2H", "quadrupole_coupling_size_MHz": 0.199, "highest_NQR_line_MHz": 0.153}, "H2": {"Vzz_1e21_V_per_m2": 3.47, "asymmetry": 0.15, "isotope": "2H", "quadrupole_coupling_size_MHz": 0.24, "highest_NQR_line_MHz": 0.189}, "H3": {"Vzz_1e21_V_per_m2": 3.64, "asymmetry": 0.11, "isotope": "2H", "quadrupole_coupling_size_MHz": 0.251, "highest_NQR_line_MHz": 0.196}, "H4": {"Vzz_1e21_V_per_m2": 3.12, "asymmetry": 0.15, "isotope": "2H", "quadrupole_coupling_size_MHz": 0.215, "highest_NQR_line_MHz": 0.17}, "H5": {"Vzz_1e21_V_per_m2": 2.93, "asymmetry": 0.14, "isotope": "2H", "quadrupole_coupling_size_MHz": 0.202, "highest_NQR_line_MHz": 0.159}}}, "ground_state": {"method": "r²SCAN+rVV10", "program": "dft", "energy_above_hull_meV_per_atom": 183, "magnetic_order": "none"}, "notes_on_the_results": {"notes": ["By Löwdin's projections, N1's p orbital along the axis of Vzz holds 1.55 electrons, and the two across it 1.16 each on average; N3's p orbital along the axis of Vzz holds 1.45 electrons, and the two across it 1.09 each on average; N4's p orbital along the axis of Vzz holds 1.45 electrons, and the two across it 1.09 each on average. These counts move charge from anions to cations, so they compare only between sites with like neighbours, and to about 0.03 electron. In our tests such counts followed large changes of a gradient, but not always those of about 10%.", "Where the asymmetry is near 1, Vzz's sign and axis say little."]}, "run_times": {"this_property": ["r²SCAN+rVV10 single point with electric field gradients (50 atoms, 84 k-points): 27 s on 16 vCPUs (Intel Xeon).", "r²SCAN+rVV10 single point (50 atoms, 84 k-points): 46 s on 16 vCPUs (Intel Xeon).", "Together these used 19 vCPU-minutes."]}}